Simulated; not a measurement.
{"formula": "YRuIrGe2", "space_group": "I-4m2", "property": "orbital make-up of the electronic states", "method": {"name": "r²SCAN, with Löwdin's projections of the states", "program": "our DFT code", "known_error": "In our tests on 61 crystals, our DFT code and VASP agreed within 0.05 eV on a centre and 1 point on a share nine times in ten, but another choice of orbitals often changes a share by 10 to 60% of itself, and typically moves a centre by 0.1 eV, or by 0.3 for an early metal's d and 0.7 for a metal's p."}, "notes": ["Our DFT code projects the states on free atoms' orbitals, made orthogonal by Löwdin's method, and our own script averages over energy, so counts and shares are approximate.", "A shell's centre is the mean energy of the middle 80% of its filled states, over all its element's atoms, and its marks are the means around their 10% and 90% points. Its count includes its share of the bonds, so a formally empty shell has one too.", "Energies are from the Fermi level, and states are counted down to −12 eV, or −17 for Y 4d, Ge 4s and Ge 4p. A shell may have gaps between its marks, so its centre is a mean and needn't be a level. Weight in a distant band can pull a mark far out, and the centre too.", "Densities of states are of both spins, and are converged to about 5%, except beside narrow peaks and in dips. Those at the Fermi level are averaged over about 0.1 eV, so beside a steep edge they take in its tail.", "The rest of the states lies in shells that aren't named, such as most elements' outer s, or in no orbital, as between the atoms. Most metals' empty p shells aren't projected on, so their neighbours' counts and shares take in part of that weight.", "The d shell of Y is wide enough to take in part of the neighbours' states, so its weight in the filled states and at the Fermi level can be too high.", "These states are calculated without spin–orbit coupling, which would split Ir 5d."], "structure": {"cell": {"a": 4.193, "c": 9.994}, "sites": [["Y", "2a", 0, 0, 0], ["Ru", "2c", 0, 0.5, 0.25], ["Ir", "2d", 0, 0.5, 0.75], ["Ge", "4e", 0, 0, 0.3739]], "relaxed_in": "r²SCAN", "starting_structure": "a calculated one from the Alexandria database"}, "values": {"filled_shells": {"Y 4d": {"electrons_per_atom": 2.0, "centre_eV": -2.82, "lower_mark_eV": -8.1, "upper_mark_eV": -0.4}, "Ru 4d": {"electrons_per_atom": 7.5, "centre_eV": -2.44, "lower_mark_eV": -5.2, "upper_mark_eV": -0.8}, "Ir 5d": {"electrons_per_atom": 8.1, "centre_eV": -3.27, "lower_mark_eV": -5.5, "upper_mark_eV": -1.3}, "Ge 4s": {"electrons_per_atom": 1.3, "centre_eV": -9.79, "lower_mark_eV": -11.3, "upper_mark_eV": -5.0}, "Ge 4p": {"electrons_per_atom": 2.8, "centre_eV": -4.09, "lower_mark_eV": -6.8, "upper_mark_eV": -1.5}}, "states_at_the_fermi_level_per_eV_per_atom": 0.33, "mean_states_per_eV_per_atom_in_ranges_from_the_fermi_level": {"−1.5 to 0 eV": 0.62, "−0.3 to 0 eV": 0.37, "0 to 0.3 eV": 0.31, "0 to 1.5 eV": 0.43}, "shares_at_the_fermi_level_percent": {"Y 4d": 29, "Ru 4d": 27, "Ge 4p": 16, "Ir 5d": 15, "Ge 4s": 3, "the rest": 11}, "states_at_the_fermi_level_per_eV_per_atom_of_its_element": {"Y 4d": 0.48, "Ru 4d": 0.44, "Ir 5d": 0.24, "Ge 4s": 0.026, "Ge 4p": 0.13}}, "ground_state": {"method": "r²SCAN", "program": "our DFT code", "energy_above_hull_meV_per_atom": 0, "magnetic_order": "none"}, "notes_on_the_results": {"notes": ["Within 1.5 eV of the Fermi level the density of states, per eV and atom and averaged over about 0.1 eV, is highest (1.11) at −1.20 eV. Within 1.5 eV of the Fermi level it is lowest (0.29) at +0.35 eV."]}, "run_times": {"this_property": ["Our DFT code, r²SCAN single point with density of states (5 atoms, 9×9×9 k-mesh, 17×17×17 k-mesh for the density of states): 51 s on 4 vCPUs (AMD EPYC)."]}}